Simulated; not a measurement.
{"formula": "Cs2(SH)I", "space_group": "P2_1/m", "property": "spin–orbit splittings at the band edges", "method": {"name": "r²SCAN with spin–orbit coupling", "program": "dft", "known_error": "In our tests on 11 semiconductors with no atom heavier than tellurium, r²SCAN's split-off energies were typically 5% under the measured ones (in Carrier and Wei, arXiv:cond-mat/0403409), while its gaps are usually too narrow, and its spin splittings have had only one test against measurement (Sakano et al., arXiv:1205.3005)."}, "notes": ["The bands, and so the gap, were made self-consistent with spin–orbit coupling, with no atom moved.", "The crystal has an inversion, which with time reversal keeps every level twofold, so no band's spins are split.", "The remaining notes are on the crystal's structure and ground state.", "The gap in r²SCAN+rVV10 is typically 20 to 30% too narrow, by our tests."], "caution": "The crystal's structure or ground state is in some doubt; see the notes after the results.", "structure": {"cell": {"a": 7.64, "b": 6.318, "c": 8.42, "beta": 122.58}, "sites": [["Cs", "2e", 0.2318, 0.25, 0.3407], ["Cs", "2e", 0.2602, 0.25, 0.8875], ["H", "2e", 0.7348, 0.25, 0.7248], ["S", "2e", 0.7431, 0.25, 0.8889], ["I", "2e", 0.7578, 0.25, 0.3867]], "relaxed_in": "r²SCAN+rVV10", "starting_structure": "a calculated one, made by putting other elements into a structure from the Materials Project or the Crystallography Open Database and relaxing it with the learned potential PET-OMat"}, "values": {"r²SCAN_gap_without_the_coupling_eV": 3.9, "r²SCAN_gap_with_the_coupling_eV": 3.86, "valence_top_at": "Γ", "conduction_bottom_at": "Γ", "valence_spin_splitting_meV": 0, "valence_spin_splitting_coefficient_α_eV_Å": 0, "conduction_spin_splitting_meV": 0, "conduction_spin_splitting_coefficient_α_eV_Å": 0}, "ground_state": {"method": "r²SCAN+rVV10", "program": "dft", "energy_above_hull_meV_per_atom": 17, "magnetic_order": "none"}, "notes_on_the_results": {"notes": ["Without the coupling, neither edge is a threefold level that lies clear of the other bands, so no split-off energy is given.", "The remaining notes are on the crystal's structure and ground state.", "The crystal's relaxation moved far from the starting structure."]}, "run_times": {"this_property": ["r²SCAN single point, 2 runs (10 atoms): 6 s (30 k-points) and 10 s (120 k-points) on 4 vCPUs.", "r²SCAN single point with band energies, 2 runs (10 atoms, 30 k-points): 14 s (bands at 19 k-points) and 20 s (bands at 76 k-points) on 4 vCPUs (Intel Xeon).", "r²SCAN+SOC single point with band energies (10 atoms, 30 k-points, with a search for the band edges over many further k-points): 8 s on 16 vCPUs (Intel Xeon).", "Together these used 5.5 vCPU-minutes."]}}